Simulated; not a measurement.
{"formula": "SrRhTeO6", "space_group": "P312", "property": "orbital make-up of the electronic states", "method": {"name": "r²SCAN, with Löwdin's projections of the states", "program": "our DFT code", "known_error": "In our tests on 61 crystals, our DFT code and VASP agreed within 0.05 eV on a centre and 1 point on a share nine times in ten, but another choice of orbitals often changes a share by 10 to 60% of itself, and typically moves a centre by 0.1 eV, or by 0.3 for an early metal's d and 0.7 for a metal's p."}, "notes": ["Our DFT code projects the states on free atoms' orbitals, made orthogonal by Löwdin's method, and our own script averages over energy, so counts and shares are approximate.", "A shell's centre is the mean energy of the middle 80% of its filled states, over all its element's atoms, and its marks are the means around their 10% and 90% points. Its count includes its share of the bonds, so a formally empty shell has one too.", "What a shell has below the lowest energy that is counted, as in the 2s bands of N, O and F, is left out, so its count can be short.", "Energies are from the valence-band top, and states are counted down to −12 eV, or −17 for Te 5s. A shell may have gaps between its marks, so its centre is a mean and needn't be a level. Weight in a distant band can pull a mark far out, and the centre too.", "The shares of the highest filled and the lowest empty state are means over any states that are degenerate with them. Those within 0.3 eV can differ, since a flatter band nearby can outweigh that state.", "The rest of the states lies in shells that aren't named, such as most elements' outer s, or in no orbital, as between the atoms. Most metals' empty p shells aren't projected on, so their neighbours' counts and shares take in part of that weight.", "The empty d shell of Sr is projected on for the shares, and not for the counts.", "The d shell of Sr is wide enough to take in part of the neighbours' states, so its weight in the filled states can be too high.", "These states are calculated without spin–orbit coupling, which would split Te 5p.", "The remaining notes are on the crystal's structure and ground state.", "The ground state's two gaps alone don't show whether spin–orbit coupling has inverted the bands.", "The magnetic orders were compared without spin–orbit coupling, which is strong on Rh, and can change which is lowest.", "r²SCAN can choose the wrong magnetic order, or give one to a crystal that really has none."], "caution": "The crystal's structure or ground state is in some doubt; see the notes after the results.", "values": {"filled_shells": {"Rh 4d": {"electrons_per_atom": 6.9, "centre_eV": -3.24, "lower_mark_eV": -6.5, "upper_mark_eV": -0.4}, "Te 5s": {"electrons_per_atom": 0.8, "centre_eV": -10.13, "lower_mark_eV": -10.4, "upper_mark_eV": -6.4}, "Te 5p": {"electrons_per_atom": 1.2, "centre_eV": -6.24, "lower_mark_eV": -7.0, "upper_mark_eV": -3.3}, "O 2p": {"electrons_per_atom": 5.0, "centre_eV": -3.51, "lower_mark_eV": -6.5, "upper_mark_eV": -1.5}}, "shares_within_0.3_eV_of_the_valence_band_top_percent": {"Rh 4d": 53, "O 2p": 44, "Sr 4d": 1, "Te 5p": 1, "the rest": 2}, "shares_within_0.3_eV_of_the_conduction_band_bottom_percent": {"Rh 4d": 58, "O 2p": 38, "Te 5p": 1, "Sr 4d": 1, "the rest": 2}, "shares_of_the_highest_filled_state_percent": {"Rh 4d": 50, "O 2p": 48, "Te 5p": 1, "the rest": 1}, "shares_of_the_lowest_empty_state_percent": {"Rh 4d": 61, "O 2p": 33, "Te 5p": 2, "Sr 4d": 1, "the rest": 2}, "other_spins_edge_below_the_valence_band_top_eV": 0.23, "other_spins_edge_above_the_conduction_band_bottom_eV": 1.98, "top_and_bottom_have_opposite_spins": false}, "structure": {"cell": {"a": 5.209, "c": 5.4}, "sites": [["Sr", "1a", 0, 0, 0], ["Rh", "1d", "1/3", "2/3", 0.5], ["Te", "1f", "2/3", "1/3", 0.5], ["O", "6l", 0.3778, 0.0073, 0.7012]], "relaxed_in": "r²SCAN", "starting_structure": "a calculated one, made by putting other elements into a structure from the Materials Project or the Crystallography Open Database and relaxing it with the learned potential PET-OMat"}, "ground_state": {"method": "r²SCAN", "program": "our DFT code", "energy_above_hull_meV_per_atom": 9, "magnetic_order": "ferromagnetic", "kind_of_order_is_decided_in_this_method": false}, "notes_on_the_results": {"notes": ["The remaining notes are on the crystal's structure and ground state.", "The magnetic order is undecided, since the lowest states are too close to rank with confidence.", "A distortion to a lower symmetry strains the crystal by up to 1.4% and shifts atoms by up to 0.05 Å, which is averaged out in the structure that is given.", "Without a U, the gap in r²SCAN of a compound with moments on an open d shell can be several times too narrow."]}, "run_times": {"this_property": ["Our DFT code, r²SCAN single point with density of states, 2 runs (9 atoms, 294 k-points, 1,584-point k-mesh for the density of states, spin-polarised): 59 to 62 s each on 16 vCPUs (AMD EPYC).", "Of these, the runs added for the analysis of the shells (methods run: r²SCAN) used 16 vCPU-minutes.", "Of these, the runs added for the analysis of the band edges (methods run: r²SCAN) used 17 vCPU-minutes.", "A calculation may also rest on runs that weren't added for it."]}}